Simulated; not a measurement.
{"formula": "Bi3O5", "space_group": "P-1", "property": "surface energy and band edges", "of": {"face": "(1 0 -1)", "termination": "half a plane of Bi, with O at 0.57 Å beneath it as cut"}, "method": {"name": "r²SCAN on a slab", "program": "dft"}, "notes": ["The cut leaves half of one plane on each side, and a face that ends in a whole plane can have very different values.", "The cut breaks 8.6 Bi–O (2.32 to 2.46 Å) bonds per nm², besides 6.9 Bi–O (2.86 to 3.00 Å) contacts, for the two new faces together.", "The slab is bare and stoichiometric. A learned potential (PET-OMat) chose its cut and starting positions, from which r²SCAN relaxed it, with its middle held.", "The values leave out spin–orbit coupling.", "The remaining notes are on the crystal's structure and ground state.", "The gap in r²SCAN is typically 20 to 30% too narrow, by our tests."], "caution": "Some of these results are doubtful; see the notes after them.", "structure": {"cell": {"a": 5.748, "b": 6.689, "c": 8.087, "alpha": 69.87, "beta": 89.49, "gamma": 67.78}, "sites": [["Bi", "1a", 0, 0, 0], ["Bi", "1b", 0, 0, 0.5], ["Bi", "2i", 0.2915, 0.4031, 0.1604], ["Bi", "2i", 0.3288, 0.3581, 0.6457], ["O", "2i", 0.0712, 0.3017, 0.9735], ["O", "2i", 0.096, 0.3402, 0.3839], ["O", "2i", 0.1451, -0.0024, 0.768], ["O", "2i", 0.3573, 0.7228, 0.1444], ["O", "2i", 0.3922, 0.6845, 0.5502]], "relaxed_in": "r²SCAN", "starting_structure": "a calculated one from the Alexandria database", "slab": {"atoms": 160, "thickness_A": 23.1, "surface_cell": {"a": 8.81, "b": 13.38, "gamma": 78.7}}}, "values": {"surface_energy_J_per_m2": null, "ionisation_energy_eV": null, "electron_affinity_eV": null}, "ground_state": {"method": "r²SCAN", "program": "dft", "energy_above_hull_meV_per_atom": 64, "magnetic_order": "none"}, "notes_on_the_results": {"notes": ["More than 3.5 Å below the face, neighbouring atoms move 0.7 Å against each other as the slab relaxes, so it may no longer be a piece of this crystal. So its figures are unreliable, and none is given as a value."], "on_the_method": {"known_error": "None applies, since it gives no value."}}, "run_times": {"this_property": ["The learned potential PET-OMat, first guess at the structure, which DFT may not use (16 atoms): 9 s on 4 vCPUs (AMD EPYC).", "The learned potential PET-OMat, screening and relaxations of candidate slabs, 3 runs (at most 128 atoms): from 2.2 min (1 face) to 9.1 min (18 faces) on 16 vCPUs, summing to 17 min.", "r²SCAN single point, 24 runs: from 12 s (32 atoms, 36 k-points) to 15 min (160 atoms, 35 k-points, cell with vacuum) on 16 vCPUs (AMD EPYC), summing to 53 min.", "r²SCAN single point, 4 runs: from 13 s (16 atoms, 54 k-points) to 25 s (32 atoms, 6 k-points, cell with vacuum) on 4 vCPUs (AMD EPYC), summing to 68 s.", "r²SCAN relaxation in a fixed cell, 9 runs (cell with vacuum): from 20 s (32 atoms, 6 k-points, 9 steps) to 8.8 min (80 atoms, 30 k-points, 13 steps) on 16 vCPUs (AMD EPYC), summing to 23 min.", "r²SCAN single point with band energies, 4 runs (cell with vacuum): from 54 s (48 atoms, 12 k-points, bands at 29 k-points) to 6.2 min (80 atoms, 63 k-points, bands at 20 k-points) on 16 vCPUs (AMD EPYC), summing to 14 min.", "r²SCAN single point with band energies, 2 runs (16 atoms, bands at 1 k-point): 11 s (36 k-points) and 14 s (48 k-points) on 4 vCPUs (AMD EPYC).", "HSE06 single point with band energies (16 atoms, 48 k-points, bands at 2 k-points): 28 s on 16 vCPUs (AMD EPYC).", "HSE06 single point, 2 runs (cell with vacuum): 46 s (32 atoms, 6 k-points) and 2.6 min (48 atoms, 9 k-points) on 16 vCPUs (AMD EPYC).", "Together these used 30 vCPU-hours.", "These runs were for 7 cuts of its faces together."]}}